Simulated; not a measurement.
{"formula": "TiRuRhZn", "space_group": "F-43m", "property": "Mössbauer parameters", "of": {"nucleus": "99Ru"}, "method": {"name": "r²SCAN", "program": "dft", "known_error": "In our tests its isomer shifts missed 11 measured ones by 0.06 mm/s on average, of a range of 1.9."}, "notes": ["The parameters are for atoms at rest. Velocities are for the γ ray of 89.4 keV.", "The isomer shift is against Ru metal, from the density at the nucleus by a straight line that is fitted to the measured shifts of 11 sites. Four of those are complex ions, which we calculated in salts of our own choice."], "values": {"sites": {"Ru": {"isomer_shift_mm_per_s": -0.33, "quadrupole_coupling_mm_per_s": 0}}}, "structure": {"cell": {"a": 6.051}, "sites": [["Ti", "4a", 0, 0, 0], ["Ru", "4c", 0.25, 0.25, 0.25], ["Rh", "4d", 0.75, 0.75, 0.75], ["Zn", "4b", 0.5, 0.5, 0.5]], "relaxed_in": "r²SCAN", "starting_structure": "a calculated one from the Alexandria database"}, "ground_state": {"method": "r²SCAN", "program": "dft", "energy_above_hull_meV_per_atom": 52, "magnetic_order": "none"}, "notes_on_the_results": {"notes": ["By Löwdin's projections, Ru's d orbitals hold 7.67 electrons. These counts move charge from anions to cations, so they compare only between sites with like neighbours, and to about 0.03 electron."]}, "run_times": {"this_property": ["r²SCAN single point with electric field gradients, 2 runs (4 atoms): 28 s (19×19×19 k-mesh) and 63 s (26×26×26 k-mesh) on 4 vCPUs (Intel Xeon).", "r²SCAN single point (4 atoms, 16×16×16 k-mesh): 22 s on 4 vCPUs (Intel Xeon).", "Together these used 7.5 vCPU-minutes."]}}